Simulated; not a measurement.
{"formula": "Tl2HgCl4", "space_group": "Pbam", "property": "refractive index and optical absorption", "method": {"name": "r²SCAN+rVV10 by independent particles, moved to HSE06's gap, without excitons, local fields, phonons or spin–orbit coupling", "program": "dft", "known_error": "In our tests on 54 crystals with direct gaps over 1.2 eV, it missed the refractive index measured below the gap by 3% on average, while Abbe numbers were about a quarter too high, and absorption near the edge was often only half the measured."}, "notes": ["If p, d or f levels of Tl and Hg form a band edge, spin–orbit coupling mixes them, which can brighten a weak or forbidden transition, though not one that parity forbids, and can shrink the spread between polarisations.", "The onsets share the error of HSE06's gap. In our tests on 150 semiconductors to which it gave 1 to 4 eV, HSE06 missed the measured gap by 0.3 eV on average, and was up to about 1 eV too narrow in ionic ones.", "In our tests on five halides of Tl or Pb, HSE06's gap with the coupling was 0.4 to 1.0 eV narrower than the measured one.", "The remaining notes are on the crystal's structure and ground state.", "Without spin–orbit coupling, the gap in r²SCAN+rVV10 of a halide of Tl or Pb is typically about 10% too narrow."], "structure": {"cell": {"a": 8.239, "b": 11.671, "c": 4.185}, "sites": [["Tl", "4g", 0.0805, 0.3299, 0], ["Hg", "2b", 0, 0, 0.5], ["Cl", "4g", 0.2, 0.0721, 0], ["Cl", "4h", 0.1347, 0.8049, 0.5]], "relaxed_in": "r²SCAN+rVV10", "starting_structure": "a calculated one, made by putting other elements into a structure from the Materials Project or the Crystallography Open Database and relaxing it with the learned potential PET-OMat"}, "values": {"refractive_index_at_long_wavelengths": 2.06, "electronic_permittivity": 4.24, "refractive_index_at_589_nm": 2.13, "refractive_index_at_589_nm_by_polarisation": {"along a": 2.15, "along b": 2.14, "along c": 2.1}, "birefringence_at_long_wavelengths": 0.042, "birefringence_at_589_nm": 0.048, "abbe_number": 20, "onset_of_direct_absorption_at_1_per_μm_eV": 3.92, "onset_above_band_gap_eV": 0.56, "onset_of_direct_absorption_at_10_per_μm_eV": 4.3, "direct_absorption_at_589_nm_per_μm": 0, "efficiency_of_an_ideal_solar_cell_0.5_μm_thick_by_direct_absorption_percent": 0.1}, "ground_state": {"method": "r²SCAN+rVV10", "program": "dft", "energy_above_hull_meV_per_atom": 22, "magnetic_order": "none"}, "notes_on_the_results": {"notes": ["Every transition is moved up by 0.70 eV, which makes the least direct gap 3.36 eV, as in HSE06. That is also its band gap.", "The transition across r²SCAN+rVV10's least direct gap, at Γ, is forbidden or nearly so: its Kane energy 2|p|²/m is under 0.01 eV. The first transition at that point whose mean Kane energy is 1 eV or more lies 1.38 eV higher.", "Direct absorption that is under 1 per μm, but can still matter in a thick piece, begins at the least direct gap of 3.36 eV.", "Some polarisation reaches 1 per μm at 3.89 eV, and at 4.11 eV all of them do, a spread of 0.21 eV. By axis, it is first reached at 3.89 eV along a, 3.94 eV along b and 4.11 eV along c.", "Up to 10 eV, the mean ε₂, smoothed by 0.1 eV, has a peak of 7.2 at 6.9 eV."]}, "run_times": {"this_property": ["HSE06 single point with band energies (14 atoms, 30 k-points, bands at 5 k-points): 30 s on 16 vCPUs (Intel Xeon).", "r²SCAN+rVV10 single point with independent-particle optics (14 atoms, 48 k-points, 24-point k-mesh for the optics, 146 bands, k·p interpolation between the k-points): 98 s on 4 vCPUs (Intel Xeon).", "r²SCAN+rVV10 single point with independent-particle optics (14 atoms, 48 k-points, 1 k-point for the optics, 31 empty bands): 45 s on 4 vCPUs (Intel Xeon).", "Together these used 18 vCPU-minutes."]}}